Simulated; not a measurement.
{"formula": "KSbS2", "space_group": "C2/c", "property": "refractive index and optical absorption", "method": {"name": "r²SCAN+rVV10 by independent particles, moved to HSE06's gap, without excitons, local fields, phonons or spin–orbit coupling", "program": "dft", "known_error": "In our tests on 54 crystals with direct gaps over 1.2 eV, it missed the refractive index measured below the gap by 3% on average, while Abbe numbers were about a quarter too high, and absorption near the edge was often only half the measured."}, "notes": ["If p, d or f levels of Sb form a band edge, spin–orbit coupling mixes them, which can brighten a weak or forbidden transition, though not one that parity forbids, and can shrink the spread between polarisations.", "The onsets share the error of HSE06's gap. In our tests on 150 semiconductors to which it gave 1 to 4 eV, HSE06 missed the measured gap by 0.3 eV on average, and was up to about 1 eV too narrow in ionic ones.", "Coordinates of k are in the reciprocal axes of the conventional cell.", "The remaining notes are on the crystal's structure and ground state.", "The gap in r²SCAN+rVV10 is typically 20 to 30% too narrow, by our tests."], "caution": "Some of these results are doubtful; see the notes after them.", "values": {"refractive_index_at_long_wavelengths": 2.42, "electronic_permittivity": 5.86, "refractive_index_at_589_nm": 2.67, "refractive_index_at_589_nm_by_polarisation": {"along b": 2.32, "at 20° from a": 2.57, "at 12° from c": 3.07}, "birefringence_at_long_wavelengths": 0.54, "birefringence_at_589_nm": 0.746, "abbe_number": null, "onset_of_direct_absorption_at_1_per_μm_eV": 2.39, "onset_above_band_gap_eV": 0.19, "onset_of_direct_absorption_at_10_per_μm_eV": 2.98, "direct_absorption_at_589_nm_per_μm": 0, "efficiency_of_an_ideal_solar_cell_0.5_μm_thick_by_direct_absorption_percent": 13.7}, "structure": {"cell": {"a": 8.845, "b": 8.908, "c": 6.871, "beta": 122.15}, "sites": [["K", "4e", 0, 0.14, 0.25], ["Sb", "4e", 0, 0.5962, 0.25], ["S", "8f", 0.2037, 0.425, 0.2235]], "relaxed_in": "r²SCAN+rVV10", "starting_structure": "a calculated one from the Materials Project"}, "ground_state": {"method": "r²SCAN+rVV10", "program": "dft", "energy_above_hull_meV_per_atom": 0, "magnetic_order": "none"}, "notes_on_the_results": {"notes": ["Every transition is moved up by 0.46 eV, which makes the least direct gap 2.25 eV, as in HSE06. The band gap in HSE06 is 2.21 eV, and without phonons nothing is absorbed between the two.", "The transition across r²SCAN+rVV10's least direct gap, at the zone-boundary point k = (0, 1, 0), is forbidden or nearly so: its Kane energy 2|p|²/m is under 0.01 eV. The first transition at that point whose mean Kane energy is 1 eV or more lies 0.64 eV higher.", "Some polarisation reaches 1 per μm at 2.29 eV, and at 2.86 eV all of them do, a spread of 0.56 eV. The first polarisation lies at 26° from c and the last at 55° from c, 81° apart.", "Up to 9 eV, the mean ε₂, smoothed, has peaks of 9.1 at 3.9 eV, 8.2 at 5.1 eV, 6.3 at 5.9 eV and 5.2 at 8.6 eV.", "The mean index rises by 0.2723 from 656 to 486 nm, for an Abbe number of 6.1, which doesn't count, since the crystal absorbs at or near those wavelengths.", "Sunlight (AM1.5G) offers 10.5 mA/cm² above the band gap of 2.21 eV, of which a film 500 nm thick on a mirror, with no reflection at its front, absorbs 7.8. With only the radiative loss of a perfect absorber with that gap, a film's efficiency would be 13.7%.", "Spin–orbit coupling, which is left out, narrows the least direct gap by 0.12 eV, and may move the onsets by as much."]}, "run_times": {"this_property": ["HSE06 single point with band energies (8 atoms, 36 k-points, bands at 4 k-points): 19 s on 16 vCPUs (AMD EPYC).", "r²SCAN+rVV10 single point with independent-particle optics, 2 runs (8 atoms, 80 k-points): 19 s (1 k-point for the optics, 16 empty bands) and 3.6 min (42 empty bands) on 4 vCPUs (AMD EPYC).", "Together these used 21 vCPU-minutes."]}}